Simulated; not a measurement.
{"formula": "MgTi3V5O16", "space_group": "P1", "property": "band gap and magnetic moments under pressure", "method": {"name": "r²SCAN+U (U = 1.4 eV on Ti and 1 eV on V), from cells of slightly less and more volume with the shape and atoms relaxed, at 0 K", "program": "dft", "known_error": "In our tests of r²SCAN on nine mostly stiff crystals without moments, the gap's dE/d ln V was on average 1.0 eV from the measured one and its dE/dP 7 meV per GPa, though a soft crystal's error per GPa can be many times that, and those tests say nothing of a magnet's slopes."}, "notes": ["The remaining notes are on the crystal's structure and ground state.", "In our tests on oxides, the gap in r²SCAN with a U missed measured ones by 0.5 eV on average, and was about as often too wide as too narrow.", "r²SCAN+U can choose the wrong magnetic order, or give one to a crystal that really has none."], "caution": "Some of these results are doubtful; see the notes after them.", "values": {"gap_slope_with_pressure_meV_per_GPa": null, "gap_slope_with_log_volume_eV": null, "least_direct_gap_slope_with_log_volume_eV": null, "log_moment_slope_with_log_volume": 0.11, "hydrostatic_bulk_modulus_GPa": 123}, "structure": {"cell": {"a": 5.85, "b": 5.882, "c": 9.174, "alpha": 89.85, "beta": 89.1, "gamma": 60.39}, "sites": [["Mg", "1a", -0.0027, 0.0032, -0.0005], ["Ti", "1a", 0.4995, 0.0009, 0.8099], ["Ti", "1a", 0.8734, 0.777, 0.3301], ["Ti", "1a", 1.0043, 0.5145, 0.822], ["V", "1a", 0.0183, 0.9961, 0.5898], ["V", "1a", 0.3388, 0.3288, 0.1046], ["V", "1a", 0.3489, 0.8341, 0.3129], ["V", "1a", 0.5198, 0.4937, 0.8095], ["V", "1a", 0.8123, 0.3128, 0.3348], ["O", "1a", 0.0004, 0.9849, 0.2106], ["O", "1a", 0.0084, 0.4711, 0.217], ["O", "1a", 0.1478, 0.1285, 0.4458], ["O", "1a", 0.1541, 0.6994, 0.4437], ["O", "1a", 0.1851, 0.1885, 0.9472], ["O", "1a", 0.1898, 0.629, 0.9464], ["O", "1a", 0.3302, 0.8355, 0.717], ["O", "1a", 0.3328, 0.3343, 0.7129], ["O", "1a", 0.5004, 0.4846, 0.2186], ["O", "1a", 0.497, 0.9854, 0.2152], ["O", "1a", 0.6256, 0.1868, 0.9471], ["O", "1a", 0.6674, 0.6519, 0.4254], ["O", "1a", 0.667, 0.67, 0.9213], ["O", "1a", 0.7165, 0.133, 0.4494], ["O", "1a", 0.8275, 0.329, 0.7163], ["O", "1a", 0.8417, 0.8357, 0.7156]], "relaxed_in": "r²SCAN+U (U = 1.4 eV on Ti and 1 eV on V)", "starting_structure": "a calculated one from the Alexandria database"}, "ground_state": {"method": "r²SCAN+U", "program": "dft", "energy_above_hull_meV_per_atom": 73, "band_gap_eV": 0.44, "magnetic_order": "ferromagnetic"}, "notes_on_the_results": {"notes": ["With 2% less and more volume (steps of 0.02 in ln V), and the shape and atoms relaxed, in the same magnetic order, the pressure changes by +2.61 and −2.32 GPa, which is a bulk modulus of 123 GPa. Each 1% of volume changes a by 0.24%, b by 0.20% and c by 0.59%, and the angles too.", "The r²SCAN+U gap changes by −86 meV when squeezed and by +132 meV when stretched. Those make no single slope. The squeezed side alone gives a dE/d ln V of 4.32 eV and the stretched side 6.60, and neither counts as a result.", "The least direct gap changes by −80 meV when squeezed and by +122 meV when stretched. Those make no single slope. The squeezed side alone gives a dE/d ln V of 3.98 eV and the stretched side 6.08, and neither counts as a result.", "The integral of the spin density's size, which is 0.33 μB per atom, changes by −0.23% when squeezed and by +0.21% when stretched, so d ln m/d ln V is 0.11. The net moment doesn't change."]}, "run_times": {"this_property": ["r²SCAN+U relaxation in a fixed cell, 11 runs (25 atoms, 168 k-points, spin-polarised): from 4.9 min (4 steps) to 11 min (7 steps) on 16 vCPUs (Intel Xeon), summing to 93 min.", "r²SCAN+U single point with band energies, 3 runs (25 atoms, 168 k-points, bands at 97 k-points, spin-polarised): 80 s to 3.2 min each on 16 vCPUs, summing to 5.8 min.", "Together these used 26 vCPU-hours."]}}